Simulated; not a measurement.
{"formula": "FeBO3", "space_group": "R-3c", "property": "magnetic ordering temperature, exchange couplings and magnons", "method": {"name": "r²SCAN+U (U = 2.5 eV on Fe) fit to collinear orders' energies, with a classical Monte Carlo", "program": "The DFT code and UppASD 6.0.2", "known_error": "On oxides and fluorides with a U it was mostly too low, and came within a quarter of the measured ordering temperature for 7 of 9 in our first test but only 1 of 11 in a second, where it gave 0.1 to 2 times the measured one, and it was far too high for a ferromagnetic iodide."}, "notes": ["The couplings are from the energies of collinear orders, with the relaxed crystal held. 12 runs were made, in cells of up to 20 atoms. The k-meshes have 50 to 100 points.", "The magnons are from linear spin-wave theory without anisotropy.", "The Curie–Weiss temperature is much rougher than an ordering temperature, and can have the wrong sign where couplings compete.", "A coupling's neighbours are the number of such pairs that an atom of its first site has, on average.", "With the same couplings, quantum spins S would have mean-field and Curie–Weiss temperatures (S + 1)/S times as large as these classical ones.", "With a U the couplings and magnons may still be too strong. Classical spins order too low, which can hide that in the temperature.", "The remaining notes are on the crystal's structure and ground state.", "In our tests on oxides, the gap in r²SCAN with a U missed measured ones by 0.5 eV on average, and was about as often too wide as too narrow.", "r²SCAN+U can choose the wrong magnetic order, or give one to a crystal that really has none."], "values": {"neel_temperature_K": 304, "mean_field_temperature_K": 413, "curie_weiss_temperature_K": -460, "model_keeps_the_order": true, "magnon_bandwidth_meV": 43, "fastest_magnon_speed_km_per_s": 16, "slowest_magnon_speed_km_per_s": 13, "mean_spins_with_what_they_induce_μB": {"Fe": 5.0}, "chief_couplings": [{"pair": "Fe–Fe", "distance_Å": 3.61, "neighbours": 6, "spins": "opposed", "J_meV": -17.7}, {"pair": "Fe–Fe", "distance_Å": 4.63, "neighbours": 6, "spins": "parallel", "J_meV": -0.6}, {"pair": "Fe–Fe", "distance_Å": 5.53, "neighbours": 6, "spins": "parallel", "J_meV": -0.11}, {"pair": "Fe–Fe", "distance_Å": 5.87, "neighbours": 6, "spins": "opposed", "J_meV": -1.1}, {"pair": "Fe–Fe", "distance_Å": 7.22, "neighbours": 6, "spins": "parallel", "J_meV": -0.3}]}, "measured": ["The measured magnetic order is antiferromagnetic, canted, with weak ferromagnetism (quoted by Gabrielyan et al., arXiv:2310.20422, 2023).", "The measured Néel temperature is 347 K, by vibrating-sample magnetometry, on a single crystal (Franklin et al., arXiv:2305.16082, 2023).", "A real order can be non-collinear, or repeat over a longer distance than any of the few arrangements that are calculated.", "Measured: Néel temperature 348.35 K (single crystal).", "Measured: Néel temperature 348 K.", "Measured: Néel temperature 348 K (single crystal, approximate)."], "structure": {"cell": {"a": 4.633, "c": 14.535}, "sites": [["Fe", "6b", 0, 0, 0], ["B", "6a", 0, 0, 0.25], ["O", "18e", 0.2972, 0, 0.25]], "relaxed_in": "r²SCAN+U (U = 2.5 eV on Fe)", "starting_structure": "a measured one from the Crystallography Open Database"}, "ground_state": {"method": "r²SCAN+U", "program": "dft", "energy_above_hull_meV_per_atom": 0, "magnetic_order": "antiferromagnetic"}, "notes_on_the_results": {"notes": ["They are fitted to E = −Σ J e·e over pairs of unit vectors, so a positive J favours parallel spins. There are 5 couplings, out to 7.2 Å, which take in those of longer bonds. The fit misses the energies by 0.16 meV per spin, where those energies span 110 meV per spin.", "All of one atom's couplings add up to: Fe +107 meV. In such a sum each counts as positive where it favours this order. In the model, parallel spins lie 113 meV per spin above this order, with the structure held.", "In the model this order is stable against every small turn, so no spiral, canting or other order lies lower."]}, "run_times": {"this_property": ["r²SCAN+U single point, 10 runs (spin-polarised): from 10 s (10 atoms, 100 k-points) to 30 s (20 atoms, 60 k-points) on 4 vCPUs (AMD EPYC), summing to 3.2 min.", "r²SCAN+U single point, 2 runs (20 atoms, spin-polarised): 8 s (50 k-points) and 9 s (60 k-points) on 16 vCPUs.", "UppASD, classical Heisenberg Monte Carlo temperature scan with the model's ground state and spin waves (2 spins and 30 couplings per cell, supercells of some thousands of spins): 29 s on 16 vCPUs (AMD EPYC).", "Together these used 25 vCPU-minutes."]}}